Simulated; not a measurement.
{"formula": "Co2Te3Se", "space_group": "C2/m", "property": "relaxed structure and formation energy", "method": {"name": "r²SCAN+rVV10", "program": "dft", "known_error": "On layered crystals in our tests, it missed measured formation enthalpies by 0.08 eV per atom and volumes by 1.9% on average. Its competing phases and elements may have used any of our builds. Put on one zero, their energies agreed within 0.13 meV per atom in nine of ten, but about one magnetic run in fifty ended in another state."}, "notes": ["A learned potential took the relaxation's first steps, and DFT finished it. No distortion of lower symmetry was looked for, except any that an order of spins or orbitals brings, so the crystal may be unstable against one.", "The values with spin–orbit coupling rest on a further run, with no atom moved. All the others leave it out.", "The hull is built from a list of measured and predicted phases of these elements, in the same method. Most of those were relaxed by a learned potential and then loosely by DFT, which in a few left the potential's cell as it was.", "In our tests the cohesive energies of 22 transition metals missed by 0.4 eV per atom on average, and a compound carries its elements' errors in proportion.", "The states at the Fermi level are averaged over about 0.1 eV.", "A label such as Co1 counts that element's sites, in the structure's order.", "Our list of phases has no other structure of this formula, so none was compared."], "values": {"formation_energy_eV_per_atom": -0.195, "energy_above_hull_meV_per_atom": 40, "cohesive_energy_eV_per_atom": 3.56, "band_gap_eV": 0.0, "states_at_fermi_level_per_eV_per_atom": 0.49, "unenhanced_sommerfeld_coefficient_mJ_per_K2_per_mol_of_atoms": 1.16, "density_g_per_cm3": 7.51, "volume_Å3_per_atom": 21.35, "magnetic_order": "none", "formation_energy_with_spin_orbit_eV_per_atom": -0.194, "band_gap_with_spin_orbit_eV": 0.0, "states_at_fermi_level_with_spin_orbit_per_eV_per_atom": 0.5, "dimensions_of_bonding": 2, "is_polar": false, "nearest_neighbours_Å": {"Co–Se": 2.37, "Co–Te": 2.51}, "neighbours": {"Co1": "1 Se at 2.37 Å and 5 Te (2 at 2.51, 2 at 2.53 and 1 at 2.55 Å) [CoSeTe₅ octahedron, angles 84 to 96°]", "Co2": "2 Se at 2.39 Å and 4 Te (1 at 2.51, 2 at 2.53 and 1 at 2.55 Å) [CoSe₂Te₄ octahedron, angles 82 to 100°]", "Te1": "3 Co (2 at 2.53 and 1 at 2.55 Å)", "Te2": "3 Co (2 at 2.53 and 1 at 2.55 Å)", "Te3": "3 Co at 2.51 Å", "Se": "3 Co (1 at 2.37 and 2 at 2.39 Å)"}, "shortest_distances_of_other_pairs_Å": {"Co–Co": 3.54}, "lowest_mixture_of_other_formulas": [{"formula": "CoTe2", "space_group": "Pnnm", "share_of_atoms": 0.75, "formation_energy_eV_per_atom": -0.192, "structure_is_from": "the Materials Project"}, {"formula": "CoSe2", "space_group": "Pnnm", "share_of_atoms": 0.25, "formation_energy_eV_per_atom": -0.363, "structure_is_from": "the Materials Project"}], "energy_above_that_mixture_meV_per_atom": 40}, "structure": {"cell": {"a": 12.623, "b": 3.677, "c": 12.698, "beta": 119.6}, "sites": [["Co", "4i", 0.2473, 0, 0.3687], ["Co", "4i", 0.2483, 0, 0.867], ["Te", "4i", 0.1298, 0, 0.4846], ["Te", "4i", 0.1326, 0, 0.984], ["Te", "4i", 0.3806, 0, 0.7709], ["Se", "4i", 0.3583, 0, 0.2635]], "relaxed_in": "r²SCAN+rVV10", "before_relaxation": {"source": "a calculated one from the Alexandria database", "space_group": "C2/m", "cell": {"a": 12.741, "b": 3.709, "c": 12.808, "beta": 119.03}, "sites": [["Co", "4i", 0.2454, 0, 0.3667], ["Co", "4i", 0.2485, 0, 0.8666], ["Te", "4i", 0.1328, 0, 0.4877], ["Te", "4i", 0.1341, 0, 0.9855], ["Te", "4i", 0.3818, 0, 0.7708], ["Se", "4i", 0.3564, 0, 0.2613]]}}, "notes_on_the_results": {"notes": ["Through its 5 Te and 1 Se, Co1 shares edges with 6 Co. Through its 4 Te and 2 Se, Co2 shares edges with 6 Co.", "The strongest bonds, judged by their lengths, form layers, and the shortest contact between those is Te–Te at 3.49 Å.", "The formation energy is relative to ferromagnetic fcc Co (lower in r²SCAN+rVV10 than its usual form), trigonal Te and trigonal Se.", "The relaxed crystal is itself among the listed phases, one from Alexandria.", "No lower state came from starting with parallel or opposed spins."]}, "run_times": {"relaxation_and_ground_state": ["The learned potential PET-OMat, first guess at the structure, which DFT may not use (12 atoms): 8 s on 4 vCPUs (AMD EPYC).", "r²SCAN+rVV10 single point (12 atoms, 36 k-points, spin-polarised): 20 s on 4 vCPUs (AMD EPYC).", "r²SCAN+rVV10 single point, 16 runs (light settings): from 8 s (12 atoms, 240 k-points) to 59 s (24 atoms, 120 k-points, spin-polarised) on 16 vCPUs (AMD EPYC), summing to 6.3 min.", "r²SCAN+rVV10 relaxation, 2 runs (12 atoms): 20 s (432 k-points, 4 steps) and 22 s (180 k-points, 6 steps) on 16 vCPUs (AMD EPYC).", "r²SCAN+rVV10 single point with band energies (12 atoms, 225 k-points, bands at 225 k-points): 28 s on 16 vCPUs (AMD EPYC).", "r²SCAN+rVV10 single point with density of states (12 atoms, 100 k-points, 800-point k-mesh for the density of states): 23 s on 16 vCPUs (AMD EPYC).", "r²SCAN+rVV10+SOC single point with density of states (12 atoms, 100 k-points, 800-point k-mesh for the density of states): 80 s on 16 vCPUs (AMD EPYC).", "Together these used 2.5 vCPU-hours."]}}